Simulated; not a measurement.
{"material": "amorphous SiO₂/largely crystalline HfO₂ with an oxide layer of 75% Ba and 25% Tb", "family": "dipole layers between amorphous silica and largely crystalline hafnia", "design": {"dopant": "Tb", "codopant": "Ba", "share": 75}, "added_cations_1e14_per_cm2": {"Ba": 5.44, "Tb": 1.81}, "method": "Learned potentials made this structure. NEP89 quenched the two films, and PET-MAD relaxed them, and then, with every mass set to 25 u, melted the middle of the stack at 5000 K, held it at 3200 K for 4.5 ps, cooled it to 1400 K in 9 ps and then to 100 K, and relaxed it. r²SCAN in our DFT code at 500 eV (PAW, Γ point, dipole correction) then relaxed it for up to 12 steps, towards 0.12 eV/Å. Atoms tagged 0 stayed where the potentials put them, and those tagged 2 moved as one body. The undoped stacks' and crystalline oxides' values were calculated beforehand in our DFT code, with the same PAW files. A threshold shift is the vacuum step of a blank, which is the same stack with a layer of HfO₂, less this stack's. The learned potential is poor for open 4f shells, so it melted Y in place of Tb, and only the DFT relaxation tells the two apart. There Tb is trivalent, with its 4f electrons held in the core, so their levels are left out of the gap.", "check_against_measurements": "This method missed its check: for six elements, differences between mean shifts were 0.32 V off, where 0.25 was allowed and predicting no change gives 0.44. That supports a large change's direction, and not its size. The other quantities are unchecked. No measured shift was compared for Ba. No measured shift was compared for Tb.", "limits": "There is no silicon channel, gate metal or fixed charge, and the layer was put at the interface by hand. The potentials have no explicit long-range electrostatics. PET-MAD's energies favour large dipoles more than r²SCAN's do, so it probably exaggerates differences between layers. The slab's free faces can set its gap. The melt's height is fixed by an assumed volume for each oxide, which the added thickness mostly repeats.", "note": "This is one small glass. Its step scatters from glass to glass by 0.6 to 1.2 V, depending on the layer, so only the mean of many is a prediction. A state's shares are as our DFT code divides it among the atoms, and another division would give other shares.", "caution": "Some of these results are doubtful; see the notes after them.", "zero_of_the_shifts": "The blank only adds HfO₂ to HfO₂, which should shift nothing, yet its vacuum step lies 0.26 ± 0.05 V from that of the stack with no layer, for an unknown cause. So the zero of these shifts is unsure by about that much, and those from the blank were mostly more negative than the measured ones.", "threshold_shift_of_all_cells_V": {"mean": -1.059, "standard_error": 0.084, "cells": 127, "mean_from_the_stack_with_no_layer": -0.798}, "r2SCAN": {"vacuum_step_hafnia_less_silica_eV": 0.083, "slab_gap_eV": 3.384, "highest_filled_state_shares": {"O": 0.93, "Si": 0.0, "Hf": 0.04, "Ba": 0.0, "Tb": 0.02}, "lowest_empty_state_shares": {"O": 0.62, "Si": 0.16, "Hf": 0.02, "Ba": 0.16, "Tb": 0.05}, "threshold_shift_V": -1.435, "largest_force_left_eV_per_angstrom": 0.101, "dopants": {"Ba": {"effective_coordination_number": 4.86, "oxygen_bond_angstrom": 2.687, "share_of_its_oxygens_on_Si": 0.71, "share_of_its_oxygens_on_Hf": 0.38}, "Tb": {"effective_coordination_number": 5.21, "oxygen_bond_angstrom": 2.25, "share_of_its_oxygens_on_Si": 0.18, "share_of_its_oxygens_on_Hf": 0.91}}, "Si_O_Si_bridges": 42, "oxygens_on_one_Si": 12, "O_O_bonds": 0}, "structure_from_the_learned_potentials": {"cell_angstrom": [10.5, 10.5, 29.0], "elements": "O O O O Si O O Si O Si O Si O O O O O Si Si O O Si Si Si O Si O O O Si O O O Si Si O O O Si O Si O O Si O Si O O Si O O O O O Si O O O O O O Si O Si Si O O O Si O O Si O O Hf O O O O O Hf O Hf Hf O O O Hf Hf O Hf Hf O O Hf Hf O O O O O O O O O Hf O O Hf Hf O O O O O O O Hf O O O Hf Hf Hf O Hf Hf O O O Hf O O O Hf O O O Hf O Hf O Hf O Ba O Ba O Tb Tb O O Ba Ba O O Ba Ba O O O", "tags": "11101010110011101010101001111111010100000111000000000001100111001111000111221212221211212222211111112212122121221211212111211122221221122111212211111111111111111", "positions_angstrom": [[2.848, 5.536, 11.39], [8.114, 7.972, 9.739], [9.504, 3.749, 10.943], [5.884, 2.443, 5.287], [2.699, 1.254, 11.414], [0.564, 1.267, 5.202], [8.595, 0.251, 14.058], [8.22, 1.629, 8.088], [8.788, 5.679, 8.898], [2.255, 5.655, 9.95], [4.979, 0.571, 7.053], [3.121, 4.092, 7.47], [6.756, 0.281, 12.023], [0.647, 9.534, 9.46], [9.998, 4.54, 15.281], [8.508, 2.124, 5.048], [9.918, 0.898, 11.273], [9.2, 8.319, 5.665], [1.762, 8.554, 8.757], [8.0, 7.351, 5.059], [5.59, 0.834, 9.657], [5.835, 0.018, 8.306], [8.74, 7.698, 11.282], [1.862, 1.843, 8.565], [3.276, 1.653, 5.419], [4.536, 7.949, 8.781], [8.33, 2.076, 9.596], [3.288, 4.912, 8.851], [0.829, 4.873, 9.667], [9.102, 4.946, 16.546], [9.695, 6.322, 11.237], [1.77, 7.136, 9.51], [7.012, 6.582, 7.336], [9.817, 5.187, 10.096], [3.934, 6.487, 5.957], [3.304, 9.039, 8.993], [9.583, 1.3, 7.284], [5.411, 6.386, 5.263], [4.66, 1.943, 6.237], [0.157, 7.94, 5.015], [6.974, 6.236, 5.734], [1.772, 10.378, 11.593], [2.879, 1.673, 9.799], [9.753, 2.214, 10.368], [1.915, 0.639, 7.473], [9.534, 1.0, 5.681], [1.792, 3.168, 7.602], [2.84, 7.321, 5.098], [8.152, 7.243, 8.296], [7.395, 0.229, 7.899], [2.162, 9.77, 5.212], [4.149, 7.168, 7.399], [7.429, 4.682, 5.416], [3.195, 5.057, 6.182], [1.643, 8.293, 5.595], [4.211, 0.773, 11.844], [4.952, 6.981, 9.96], [9.048, 9.944, 5.414], [7.467, 2.858, 7.329], [7.669, 7.475, 12.412], [5.958, 2.821, 11.36], [7.051, 0.323, 13.691], [4.41, 3.12, 7.326], [1.981, 0.748, 5.828], [5.703, 1.243, 11.256], [0.451, 2.085, 9.33], [5.772, 8.924, 8.378], [2.196, 2.364, 12.425], [7.337, 3.072, 5.721], [9.196, 7.953, 7.268], [1.437, 8.235, 7.192], [0.295, 10.024, 11.003], [7.031, 9.829, 18.055], [0.141, 0.762, 19.75], [2.178, 0.561, 23.557], [0.426, 6.959, 23.981], [3.961, 3.235, 20.281], [2.182, 9.807, 21.972], [7.43, 0.681, 20.207], [5.679, 9.815, 21.969], [9.177, 0.562, 23.555], [5.678, 7.288, 22.17], [9.016, 10.076, 19.896], [5.678, 0.564, 23.553], [3.722, 8.708, 20.408], [2.216, 8.711, 18.257], [5.678, 2.038, 22.163], [7.612, 7.653, 18.338], [7.429, 8.401, 22.453], [7.429, 4.519, 23.926], [5.678, 5.814, 23.558], [0.43, 3.147, 22.454], [3.93, 4.518, 23.929], [9.416, 6.597, 19.526], [2.619, 7.621, 15.736], [9.009, 4.74, 19.808], [4.206, 0.589, 19.667], [4.093, 5.766, 20.006], [2.152, 0.96, 18.19], [6.247, 1.662, 14.17], [0.428, 4.517, 23.926], [9.179, 7.283, 22.16], [9.313, 8.952, 18.178], [7.431, 6.961, 23.98], [7.494, 8.509, 20.322], [7.429, 3.151, 22.452], [2.178, 7.28, 22.166], [1.738, 6.232, 18.955], [3.927, 8.399, 22.456], [5.752, 5.518, 16.457], [7.429, 9.769, 23.928], [0.427, 9.767, 23.923], [7.43, 3.544, 20.331], [2.178, 2.03, 22.165], [4.73, 1.055, 16.868], [3.619, 9.229, 15.33], [3.926, 6.96, 23.985], [5.689, 4.46, 19.767], [9.18, 2.033, 22.165], [3.919, 6.612, 16.96], [6.996, 5.755, 18.95], [2.342, 4.587, 19.857], [3.928, 3.15, 22.454], [3.641, 7.363, 18.904], [5.441, 8.175, 18.616], [2.098, 10.08, 19.759], [2.178, 5.81, 23.558], [5.678, 4.566, 21.971], [3.928, 1.71, 23.981], [3.93, 9.768, 23.93], [3.899, 2.047, 18.307], [7.427, 1.712, 23.978], [9.176, 9.811, 21.97], [0.391, 3.703, 20.197], [5.892, 9.945, 19.809], [9.179, 4.56, 21.968], [0.428, 1.708, 23.984], [9.466, 4.01, 17.917], [0.302, 7.592, 18.281], [0.509, 8.725, 20.245], [9.178, 5.813, 23.552], [5.404, 5.273, 14.612], [0.429, 8.396, 22.452], [2.181, 4.559, 21.973], [7.406, 3.766, 13.702], [7.545, 4.606, 16.2], [8.933, 8.382, 14.783], [0.749, 7.817, 16.286], [5.564, 9.474, 16.439], [0.489, 2.354, 18.356], [9.173, 6.509, 17.065], [5.149, 3.88, 17.905], [5.904, 4.478, 9.534], [1.311, 4.715, 13.263], [2.32, 3.492, 18.189], [6.305, 9.524, 14.389], [4.825, 7.346, 12.76], [3.782, 1.245, 14.523], [9.881, 8.845, 11.649], [6.688, 7.356, 16.487], [2.613, 6.688, 14.091]]}, "structure_after_r2SCAN": {"cell_angstrom": [10.5, 10.5, 29.0], "elements": "O O O O Si O O Si O Si O Si O O O O O Si Si O O Si Si Si O Si O O O Si O O O Si Si O O O Si O Si O O Si O Si O O Si O O O O O Si O O O O O O Si O Si Si O O O Si O O Si O O Hf O O O O O Hf O Hf Hf O O O Hf Hf O Hf Hf O O Hf Hf O O O O O O O O O Hf O O Hf Hf O O O O O O O Hf O O O Hf Hf Hf O Hf Hf O O O Hf O O O Hf O O O Hf O Hf O Hf O Ba O Ba O Tb Tb O O Ba Ba O O Ba Ba O O O", "tags": "11101010110011101010101001111111010100000111000000000001100111001111000111221212221211212222211111112212122121221211212111211122221221122111212211111111111111111", "positions_angstrom": [[2.846, 5.499, 11.364], [8.121, 7.986, 9.726], [9.513, 3.758, 10.923], [5.884, 2.443, 5.287], [2.647, 1.301, 11.368], [0.564, 1.267, 5.202], [8.452, 0.397, 14.015], [8.22, 1.629, 8.088], [8.785, 5.686, 8.879], [2.24, 5.654, 9.937], [4.979, 0.571, 7.053], [3.121, 4.092, 7.47], [6.702, 0.293, 11.937], [0.617, 9.53, 9.435], [9.767, 4.704, 15.1], [8.508, 2.124, 5.048], [9.881, 0.882, 11.258], [9.2, 8.319, 5.665], [1.746, 8.555, 8.758], [8.0, 7.351, 5.059], [5.548, 0.867, 9.626], [5.835, 0.018, 8.306], [8.743, 7.694, 11.261], [1.862, 1.843, 8.565], [3.276, 1.653, 5.419], [4.52, 7.964, 8.776], [8.342, 2.079, 9.59], [3.274, 4.935, 8.83], [0.818, 4.88, 9.621], [8.907, 5.114, 16.392], [9.711, 6.331, 11.202], [1.755, 7.143, 9.521], [7.012, 6.582, 7.336], [9.813, 5.185, 10.071], [3.934, 6.487, 5.957], [3.285, 9.048, 8.977], [9.583, 1.3, 7.284], [5.411, 6.386, 5.263], [4.66, 1.943, 6.237], [0.157, 7.94, 5.015], [6.974, 6.236, 5.734], [1.754, 10.402, 11.541], [2.902, 1.694, 9.765], [9.757, 2.215, 10.373], [1.915, 0.639, 7.473], [9.534, 1.0, 5.681], [1.792, 3.168, 7.602], [2.84, 7.321, 5.098], [8.152, 7.243, 8.296], [7.395, 0.229, 7.899], [2.162, 9.77, 5.212], [4.149, 7.168, 7.399], [7.429, 4.682, 5.416], [3.195, 5.057, 6.182], [1.643, 8.293, 5.595], [4.153, 0.86, 11.833], [4.925, 7.005, 9.961], [9.048, 9.944, 5.414], [7.467, 2.858, 7.329], [7.657, 7.454, 12.365], [5.942, 2.851, 11.34], [6.914, 0.328, 13.608], [4.41, 3.12, 7.326], [1.981, 0.748, 5.828], [5.645, 1.282, 11.223], [0.457, 2.067, 9.34], [5.766, 8.928, 8.384], [2.058, 2.433, 12.302], [7.337, 3.072, 5.721], [9.196, 7.953, 7.268], [1.437, 8.235, 7.192], [0.273, 10.028, 10.978], [6.86, 9.982, 17.844], [-0.018, 0.925, 19.588], [1.984, 0.749, 23.358], [0.232, 7.148, 23.782], [3.767, 3.418, 20.076], [1.988, 9.996, 21.773], [7.255, 0.866, 19.976], [5.485, 10.003, 21.77], [8.983, 0.75, 23.356], [5.485, 7.476, 21.971], [8.844, 10.252, 19.708], [5.484, 0.753, 23.354], [3.513, 8.875, 20.205], [2.038, 8.894, 18.038], [5.484, 2.226, 21.964], [7.421, 7.827, 18.155], [7.236, 8.59, 22.254], [7.235, 4.707, 23.727], [5.484, 6.002, 23.359], [0.236, 3.335, 22.256], [3.736, 4.706, 23.73], [9.239, 6.762, 19.339], [2.423, 7.877, 15.569], [8.816, 4.916, 19.635], [4.021, 0.763, 19.503], [3.897, 5.948, 19.793], [1.982, 1.128, 17.999], [6.016, 1.598, 14.091], [0.235, 4.705, 23.727], [8.985, 7.471, 21.961], [9.129, 9.114, 18.0], [7.238, 7.15, 23.781], [7.311, 8.701, 20.129], [7.235, 3.34, 22.253], [1.985, 7.468, 21.968], [1.564, 6.402, 18.731], [3.733, 8.588, 22.258], [5.545, 5.658, 16.301], [7.235, 9.957, 23.729], [0.233, 9.955, 23.724], [7.229, 3.718, 20.136], [1.985, 2.218, 21.966], [4.571, 1.238, 16.735], [3.418, 9.477, 15.127], [3.732, 7.148, 23.786], [5.502, 4.65, 19.592], [8.986, 2.221, 21.966], [3.758, 6.851, 16.733], [6.804, 5.941, 18.793], [2.147, 4.768, 19.658], [3.734, 3.339, 22.255], [3.459, 7.548, 18.701], [5.26, 8.358, 18.437], [1.918, 10.248, 19.566], [1.984, 5.999, 23.359], [5.484, 4.754, 21.772], [3.734, 1.898, 23.782], [3.736, 9.957, 23.731], [3.708, 2.22, 18.159], [7.234, 1.9, 23.779], [8.982, 9.999, 21.771], [0.203, 3.871, 19.999], [5.724, 10.134, 19.616], [8.986, 4.748, 21.77], [0.234, 1.896, 23.785], [9.288, 4.198, 17.744], [0.121, 7.759, 18.112], [0.334, 8.888, 20.04], [8.984, 6.001, 23.353], [5.222, 5.299, 14.466], [0.236, 8.585, 22.253], [1.987, 4.747, 21.774], [7.295, 3.699, 13.73], [7.348, 4.751, 16.095], [8.79, 8.456, 14.721], [0.543, 7.99, 16.102], [5.394, 9.633, 16.259], [0.276, 2.511, 18.161], [8.985, 6.675, 16.882], [4.943, 4.082, 17.719], [5.841, 4.56, 9.602], [1.214, 4.865, 13.238], [2.119, 3.67, 17.988], [6.246, 9.461, 14.225], [4.775, 7.413, 12.741], [3.523, 1.474, 14.459], [9.877, 8.844, 11.638], [6.498, 7.484, 16.315], [2.453, 6.897, 13.952]]}, "notes_on_the_results": {"known_limit": "Where our DFT code holds a lanthanide's 4f shell in the core, it uses pslibrary's PAW files with an added f projector. That projector was set by agreement with VASP, so a repeat in VASP isn't wholly independent. "}, "run_times": ["melt and quench of 2 cells with the learned potential PET-MAD, 64 runs (161 atoms): 2,252 to 5,806 s each on 4 vCPUs (AMD EPYC, Intel Xeon).", "r²SCAN relaxation in our DFT code, 127 runs (161 atoms): 147 to 1,047 s each on 16 vCPUs (AMD EPYC, Intel Xeon).", "HSE06 single point in our DFT code, 4 runs (161 atoms): 501 to 868 s each on 16 vCPUs (AMD EPYC, Intel Xeon)."]}